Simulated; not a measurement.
{"formula": "K3Cr2P3S12", "space_group": "P2_1/c", "property": "an insulator's band gap by Slater's half-occupation idea, a semilocal stand-in for GW", "method": {"name": "the DFT-1/2 method, starting from the crystal as relaxed in r²SCAN+rVV10", "program": "VASP 6.6.1", "in_general": "Ferreira, Marques and Teles's method (2008) adds to PBEsol the change in an atom's potential on losing half an electron, cut off to give the widest gap. It is self-consistent, without spin–orbit coupling. Against Tran and Blaha's measured gaps (2017), ours average 0.3 eV too wide for 32 semiconductors (at worst 1.0), and too narrow for five wide-gap oxides (0.5), seven wide-gap halides (1.0), and copper(I) oxide and halides (0.9). Quantum ESPRESSO 7.5's atomic code gives that change in the potential, and VASP the levels. Our own scripts trim the change, add it to the PAW data, choose the shells and radii, and find the band edges."}, "structure": {"cell": {"a": 9.711, "b": 11.987, "c": 19.288, "beta": 113.69}, "sites": [["K", "4e", 0.1938, 0.1324, 0.1998], ["K", "4e", 0.2786, 0.0723, 0.5455], ["K", "4e", 0.2996, 0.0742, 0.8813], ["Cr", "4e", 0.2394, 0.7249, 0.7911], ["Cr", "4e", 0.2261, 0.7169, 0.6028], ["P", "4e", 0.0268, 0.1801, 0.3522], ["P", "4e", 0.2471, 0.7444, 0.4491], ["P", "4e", 0.4867, 0.6216, 0.7468], ["S", "4e", 0.0621, 0.6553, 0.6667], ["S", "4e", 0.0571, 0.6262, 0.0719], ["S", "4e", 0.0845, 0.6117, 0.2527], ["S", "4e", 0.1156, 0.6492, 0.8669], ["S", "4e", 0.1202, 0.6299, 0.477], ["S", "4e", 0.2476, 0.1714, 0.3877], ["S", "4e", 0.2915, 0.1142, 0.7114], ["S", "4e", 0.3918, 0.6797, 0.4061], ["S", "4e", 0.3827, 0.553, 0.6405], ["S", "4e", 0.3741, 0.684, 0.0507], ["S", "4e", 0.3973, 0.7147, 0.2272], ["S", "4e", 0.3935, 0.5593, 0.8171]], "relaxed_in": "r²SCAN+rVV10", "starting_structure": "a measured one from the Crystallography Open Database"}, "values": {"band_gap_in_PBEsol-1/2_in_eV": null, "excess_of_the_least_direct_gap_over_the_band_gap_in_PBEsol-1/2_in_eV": null}, "notes_on_the_results": {"notes": ["Band gap in PBEsol-1/2, by VASP, on the structure and in the magnetic order that r²SCAN+rVV10 gave: not settled, since VASP ran short of memory."]}, "run_times": {"this_calculation": ["VASP, PBEsol-1/2 ground state and band-edge search, with the coarser runs that choose the correction, out of memory (80 atoms, 6 k-points, spin-polarised): 8.8 h on 60 vCPUs (AMD EPYC)."]}}